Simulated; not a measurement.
{"formula": "Cs8CmO6", "space_group": "P-1", "property": "relaxed structure and formation energy", "method": {"name": "r²SCAN+rVV10", "program": "dft", "known_error": "On compounds of Pa to Cm in our tests, with or without rVV10, it missed over 50 measured formation enthalpies by 0.07 to 0.08 eV per atom and 147 volumes by 2.2% on average."}, "notes": ["DFT took every step of the relaxation. No distortion of lower symmetry was looked for, except any that an order of spins or orbitals brings, so the crystal may be unstable against one.", "The values with spin–orbit coupling rest on a further run, with no atom moved and the spins started along c. All the others leave it out. With Pa to Cm we haven't tested the coupling's effect on the formation energy against measurement, and it can differ much between functionals and between programs.", "The hull is built from a list of measured and predicted phases of these elements, in the same method. Most of those were relaxed by a learned potential and then loosely by DFT, which in a few left the potential's cell as it was.", "In our tests the cohesive energies of Th to Cm missed by up to 1 eV per atom.", "The density takes Cm's mass number as 247.", "A label such as Cs1 counts that element's sites, in the structure's order.", "The formation energy is relative to bcc Cs, antiferromagnetic distorted double hcp Cm and O₂ molecules.", "Nearly all the compounds of Cm from which the hull is built are copies of like elements' compounds, so a missing competing phase is likelier than usual.", "A partly filled 5f shell has several states in r²SCAN, and a calculation can end in one that is up to 0.1 eV per atom above the lowest, with another gap and another ranking of the magnetic orders. An order of the 5f electrons can distort a crystal far more here than it really does: in our tests it strained a cubic one by 3.5%.", "The moments on curium are the spins alone, without the orbital moment, which opposes the spin and is usually as large or larger. The real moments on curium, and their order, may be quite different, or they may vanish.", "Curium has no stable isotope, so this crystal is radioactive.", "r²SCAN+rVV10 can choose the wrong magnetic order, or give one to a crystal that really has none."], "caution": "Some of these results are doubtful; see the notes after them.", "structure": {"cell": {"a": 7.158, "b": 7.186, "c": 10.037, "alpha": 110.74, "beta": 90.11, "gamma": 119.87}, "sites": [["Cs", "2i", 0.1017, 0.5502, 0.3168], ["Cs", "2i", 0.2391, 0.1324, 0.6822], ["Cs", "2i", 0.3275, 0.655, 0], ["Cs", "2i", 0.4475, 0.2053, 0.3086], ["Cm", "1a", 0, 0, 0], ["O", "2i", 0.0504, 0.8452, 0.1651], ["O", "2i", 0.199, 0.9123, 0.8654], ["O", "2i", 0.3128, 0.3736, 0.1642]], "relaxed_in": "r²SCAN+rVV10", "before_relaxation": {"source": "a guess, made by putting other elements into another crystal's structure, with its cell estimated from like compounds, by learned potentials and a fit to DFT's volumes", "space_group": "R-3", "cell": {"a": 7.394, "c": 25.192}, "sites": [["Cs", "6c", 0, 0, 0.3352], ["Cs", "18f", 0.0108, 0.3196, 0.2246], ["Cm", "3a", 0, 0, 0], ["O", "18f", 0.0109, 0.2583, 0.0552]]}}, "values": {"formation_energy_eV_per_atom": -1.588, "energy_above_hull_meV_per_atom": 38, "cohesive_energy_eV_per_atom": 3.42, "band_gap_eV": 0.74, "gap_is_direct": false, "least_direct_gap_eV": 0.76, "density_g_per_cm3": 5.72, "volume_Å3_per_atom": 27.23, "magnetic_order": "ferromagnetic", "kind_of_order_is_decided_in_this_method": false, "net_moment_μB_per_formula_unit": 6.0, "formation_energy_with_spin_orbit_eV_per_atom": -1.601, "band_gap_with_spin_orbit_eV": 0.7, "dimensions_of_bonding": 2, "is_polar": false, "nearest_neighbours_Å": {"Cm–O": 2.13, "Cs–O": 2.6}, "neighbours": {"Cs1 and Cs2": "3 O (2 at 2.60 to 2.75 and 1 at 3.16 to 3.17 Å, the nearest two 71° apart) [CsO₃, with angles of 71, 104, 105 and 106°]", "Cs3": "6 O at 2.99 to 3.11 Å", "Cs4": "3 O (1 at 2.62, 1 at 2.63 and 1 at 3.36 Å, the nearest two 78° apart) [CsO₃, with angles of 78, 106 and 107°]", "Cm": "6 O (2 at 2.13 and 4 at 2.41 Å, the nearest two 180° apart) [CmO₆ octahedron, uneven bonds, angles 86 to 94°]", "O1 and O3": "1 Cm at 2.41 Å and 5 Cs (2 at 2.60 to 2.63 and 3 at 2.99 to 3.17 Å)", "O2": "1 Cm at 2.13 Å and 5 Cs at 2.75 to 3.36 Å"}, "shortest_distances_of_other_pairs_Å": {"Cs–Cs": 3.71, "Cs–Cm": 3.75}, "lowest_mixture_of_other_formulas": [{"formula": "Cs4CmO4", "space_group": "C2/m", "share_of_atoms": 0.6, "formation_energy_eV_per_atom": -1.913, "structure_is_by_analogy": true}, {"formula": "Cs2O", "space_group": "R-3m", "share_of_atoms": 0.4, "formation_energy_eV_per_atom": -1.195, "structure_is_from": "the Materials Project"}], "energy_above_that_mixture_meV_per_atom": 38}, "notes_on_the_results": {"notes": ["The crystal's relaxation began in space group R-3 with 15 atoms in the primitive cell, and didn't keep that symmetry.", "The strongest bonds, judged by their lengths, form layers, and the shortest contact between those is Cs–Cs at 4.12 Å.", "No other structure of this formula was found to lie lower.", "The magnetic order is undecided, since the lowest states are too close to rank with confidence. The spins lie 7.2 Å or more apart and hardly couple, so they would be paramagnetic at all but the lowest temperatures.", "The starting structure's symmetry leaves electrons in a partly filled degenerate level, so strains that split it were tried too, and led to this state.", "Spin–orbit coupling, which the search of orders leaves out, splits an f shell's levels by itself, so the real crystal may gain nothing by distorting.", "The band gap is indirect, from a point near k = (0.33, −0.63, 0.67) to a point near k = (−0.22, 0.1, 0.13). Both edges of the gap belong to the majority spin. The least direct gap within one spin lies at a point near k = (−0.22, 0.1, 0.13). r²SCAN puts the filled 5f levels of curium too high and the empty ones too low, so the real gap may be much wider than r²SCAN's, as it was by 1.5 to 2 eV in our tests of three dioxides. Here k is in the reciprocal axes of the conventional cell."]}, "run_times": {"relaxation_and_ground_state": ["r²SCAN+rVV10 single point, 2 runs (15 atoms, spin-polarised): 72 s (32 k-points, light settings) and 1.8 min (25 k-points) on 4 vCPUs (Intel Xeon).", "r²SCAN+rVV10 single point, 25 runs (spin-polarised): from 25 s (15 atoms, 108 k-points, light settings) to 2.5 min (30 atoms, 64 k-points) on 16 vCPUs (Intel Xeon), summing to 25 min.", "r²SCAN+rVV10 relaxation, 5 runs (spin-polarised): from 89 s (15 atoms, 108 k-points, 2 steps) to 14 min (30 atoms, 24 k-points, 13 steps) on 16 vCPUs (Intel Xeon), summing to 44 min.", "r²SCAN+rVV10 single point with band energies, 4 runs (15 atoms, spin-polarised): from 49 s (32 k-points, bands at 21 k-points) to 1.9 min (108 k-points, bands at 197 k-points) on 16 vCPUs (Intel Xeon), summing to 5.3 min.", "r²SCAN+rVV10+SOC single point with band energies (15 atoms, 32 k-points, bands at 21 k-points): 5.9 min on 16 vCPUs (Intel Xeon).", "Together these used 22 vCPU-hours."]}}